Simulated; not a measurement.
{"formula": "K2U2O7", "space_group": "P2_1/c", "property": "large polarons", "method": {"name": "r²SCAN, by Fröhlich's model and Feynman's solution of it, from the band masses, the Born charges and the vibrations at Γ", "program": "dft", "known_error": "In our tests on six simple semiconductors and halides, the electrons' coupling lay within 20% of the value that follows from measurements in five (listed by Devreese, arXiv:cond-mat/0004497) and was half of it in CuCl (whose measured phonon we took from memory), and holes, edges of d or f bands and compounds of Pb, Bi or Po weren't tested."}, "notes": ["Spin–orbit coupling is left out. Where an edge is made of the levels of U, other than s levels, it can change that carrier's mass severalfold, and the other values change with the mass.", "Masses are in electron masses, at the polar phonons' energy from each band edge, and α is the Fröhlich coupling. The model leaves out short-range forces, which can trap a carrier whatever its α.", "Here k is in the reciprocal vectors of the cell that is given.", "The remaining notes are on the crystal's structure and ground state.", "Where empty 5f levels set the gap, that in r²SCAN can be far narrower than a hybrid functional's, and we haven't tested it against measurement.", "With spin–orbit coupling a gap in r²SCAN is usually too narrow, so it needn't be nearer the real one than the gap without."], "caution": "Some of these results are doubtful; see the notes after them.", "structure": {"cell": {"a": 7.02, "b": 8.006, "c": 6.972, "beta": 109.76}, "sites": [["K", "4e", 0.4941, 0.1191, 0.2287], ["U", "4e", 0.0064, 0.6228, 0.7776], ["O", "2a", 0, 0, 0], ["O", "4e", 0.0173, 0.6383, 0.1098], ["O", "4e", 0.2748, 0.1376, 0.8155], ["O", "4e", 0.2876, 0.6202, 0.8713]], "relaxed_in": "r²SCAN", "starting_structure": "a measured one from the Crystallography Open Database"}, "values": {"electron_frohlich_coupling": null, "electron_polaron_binding_meV": null, "electron_polaron_mass_m_e": null, "hole_frohlich_coupling": null, "hole_polaron_binding_meV": null, "hole_polaron_mass_m_e": null, "mean_longitudinal_polar_phonon_meV": null}, "ground_state": {"method": "r²SCAN", "program": "dft", "energy_above_hull_meV_per_atom": 0, "magnetic_order": "none"}, "notes_on_the_results": {"notes": ["A polar vibration is so soft that the coupling depends on small errors in the forces. The lowest polar one lies at 22 cm⁻¹, and its kinetic energy is 57% O and 38% U. Adding (2.5 meV)² to the square of each vibration's energy changes the coupling by more than our limit of 8%.", "ε∞ is 3.78 and ε₀ is too large to be sure of, and 1/ε∞ − 1/ε₀, as a mean over directions, is 0.215. The longitudinal polar modes that screen most lie between 5 and 102 meV. One mean stands for them only roughly. Of all this, only ε∞ counts as a value.", "Electrons, at Γ: the conductivity mass is 1.5, and α uses ⟨√m⟩² = 2.2, over 2 bands. Summed over the polar modes, α is 7.29, and with a mean phonon of 35 meV the length √(ħ/2mω) is 7.0 Å. The polaron is bound by 300 meV, and its mass is 94. With the band's anisotropy, the coupling is taken to add to the polaron's mass as α = 8.99 would in a round band. The bands' mixing, which is left out, would make the polaron heavier. By direction and band, the masses run from about 0.87 to 28 or more, so one mass stands for them only roughly. The polaron's binding and mass are unsure, since so strongly coupled a carrier may well trap itself and hop, which a large polaron's model doesn't describe. None of these numbers for the electrons counts as a value, since they rest on that soft vibration, and since in r²SCAN another valley at the zone-boundary point k = (0.5, 0, 0), or a flat stretch of the band, lies within 0.05 eV of their edge, and the model leaves that out.", "Holes, at Γ: the conductivity mass is 3.2, and α uses ⟨√m⟩² = 3.3. Summed over the polar modes, α is 8.84, and with a mean phonon of 35 meV the length √(ħ/2mω) is 5.7 Å. The polaron is bound by 396 meV, and its mass is 240. The polaron's binding and mass are unsure, since so strongly coupled a carrier may well trap itself and hop, which a large polaron's model doesn't describe. None of these numbers for the holes counts as a value, since they rest on that soft vibration.", "The lowest vibration at Γ, at 22 cm⁻¹, is too near zero to tell whether the crystal would distort.", "The remaining notes are on the crystal's structure and ground state.", "Its volume ends 5% larger than in the measured structure from which it began, which is beyond the usual error.", "The crystal's relaxation began in space group P2_1 with 22 atoms in the primitive cell, and ended within 0.03 Å of the higher symmetry of space group P2_1/c."]}, "run_times": {"this_property": ["r²SCAN DFPT Γ-point phonons, permittivity and Born charges with their ground state (22 atoms, 40 k-points, 48-point k-mesh for the field's response in a reduced basis): 55 min on 16 vCPUs (Intel Xeon).", "r²SCAN single point with band energies, 4 runs (22 atoms, 36 k-points): from 18 s (bands at 30 k-points) to 50 s (bands at 105 k-points) on 16 vCPUs (Intel Xeon), summing to 1.9 min.", "Together these used 15 vCPU-hours."]}}